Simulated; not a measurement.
{"formula": "ScZn2", "space_group": "P6_3/mmc", "property": "Bader charges", "method": {"name": "r²SCAN, with Bader's analysis of the density", "program": "our DFT code", "known_error": "In our tests on over 100 crystals, our DFT code's and VASP's mean charges of an element differed by 0.01 e in the median, and by about 0.3 e at most, in perchlorates, where our DFT code's match a calculation with all the electrons."}, "notes": ["A Bader charge is not an oxidation state: in a salt it's usually smaller, and in an alloy it also counts how the atoms share the space.", "Our own script averages the atoms' charges, and gives any maximum of the density on a bond between two like atoms of a non-metal or metalloid to those atoms.", "Electrons between the atoms, as in an electride, count as an atom's unless the density has a maximum there.", "The remaining notes are on the crystal's structure and ground state.", "A real form can lie above another if it is made at high pressure or temperature. DFT can also misrank two forms, as r²SCAN puts rutile above anatase, and hcp Co above bcc."], "structure": {"cell": {"a": 5.217, "c": 8.409}, "sites": [["Sc", "4f", "1/3", "2/3", 0.0617], ["Zn", "2a", 0, 0, 0], ["Zn", "6h", 0.8291, 0.6582, 0.25]], "relaxed_in": "r²SCAN", "starting_structure": "a calculated one from the Materials Project"}, "values": {"mean_charges_e": {"Sc": 1.45, "Zn": -0.72}, "mean_basin_volumes_Å3": {"Sc": 12.4, "Zn": 18.6}}, "ground_state": {"method": "r²SCAN", "program": "our DFT code", "energy_above_hull_meV_per_atom": 18, "magnetic_order": "none"}, "notes_on_the_results": {"notes": ["The remaining notes are on the crystal's structure and ground state.", "The crystal lies 18 meV per atom above another structure of this formula, one built by analogy with a form of LuZn₂, in space group P6/mmm."]}, "run_times": {"this_property": ["Our DFT code, r²SCAN single point with Bader charges (12 atoms, 600 k-points): 27 s on 4 vCPUs (AMD EPYC)."]}}